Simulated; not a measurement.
{"subject": "Diffusion of one Ru adatom on Si(100)-(2×1), with one OH and one H on each dimer, and every OH on the same side of the row", "series": ["Adatoms on Si(100)-(2×1), with one OH and one H on each dimer, and every OH on the same side of the row, in which the adatom changes"], "substrate": "The cell has H₂₄O₄Si₅₆ and one adatom, in 10.87 × 10.87 Å at 90°, and is 26.5 Å high. The slab was cut from the bulk crystal, with 7 atomic layers and an H-capped back. The lowest 2 layers and their H are held. The best arrangements from annealing with the learned potential PET-MAD-S were at most 0.01 eV lower in DFT. Its lattice constants are r²SCAN+rVV10's. The clean slab was relaxed in each semilocal method, also from one random shake, which found nothing lower by over 0.02 eV.", "method": {"r²SCAN+rVV10": "Plane-wave PAW in the DFT code, with a cutoff of 570 eV (the middle of a smooth one), 2 × 2 k-points shifted off Γ, Gaussian smearing of 0.01 eV extrapolated to zero, and a dipole correction. Spin is collinear, with a free moment. Each site and saddle is converged to 0.03 eV/Å on DFT's own forces, and each saddle's DFT curvature along its path is negative or nearly zero, unless a doubt says otherwise. Forces had an SCF tolerance of 1e-6 eV an atom, which is looser than the default. Each energy had the default, and the program's search for lower electronic states.", "rev-vdW-DF2": "Converged in the same way in the same cell, with a cutoff of 510 eV. Its points began at r²SCAN+rVV10's, and it had no search of its own for other sites or paths.", "PBEsol": "Converged in the same way in the same cell, with a cutoff of 510 eV. Its points began at r²SCAN+rVV10's, and it had no search of its own for other sites or paths.", "HSE06+D3(BJ)": "Single points on r²SCAN+rVV10's structures, at 510 eV, with the search for lower electronic states. D3 has its published weights, under which its coefficients can jump along a path, so the barriers are HSE06's without it. Only each route's highest saddle was repeated.", "search": "The learned potential PET-MAD-S v1.6.0, corrected to this case's 530 r²SCAN+rVV10 points, proposed the structures. From 25 unlike places it found 65 sites and traced 206 paths between sites. Exchange with the surface's atoms isn't covered. Every energy here is DFT's, but which sites a saddle joins, and the stability of each point in other directions, rest on that corrected potential. Two uncorrected potentials also relaxed starts on and between the surface's caps. DFT tried 2 proposals of theirs, which gave no site under the lowest until then. Routes that stop at a minimum beneath the surface weren't sought.", "left_out": "The energies have no zero-point or thermal part, and no spin–orbit coupling. The cell is neutral, and the surface has no defects but those named."}, "known_errors": ["Against 87 measured barriers on flat faces, mostly of metals, r²SCAN+rVV10's median error is 26% (0.08 eV), more often too high than too low, which misses our mark of 20%. Between cases that share an adatom or a substrate and differ by over 0.1 eV, it has the right order in 169 of 186 pairs, with a mean error of 47% of the mean difference. The measurements have errors too, and those of different laboratories sometimes differ severalfold. Only 9 of them aren't on metals (Ge(001), Si(001), TiO2(110), graphene), and there the median error is 31% (0.09 eV), or 26% in PBEsol.", "Against 26 measured adsorption energies of metal atoms, nearly all on metals, r²SCAN+rVV10's median error is 26% (0.53 eV; always guessing the measured median gives 15%), and it binds too strongly in 21. That misses our mark of 10%.", "A harder search from other starts, begun on another potential, was made for 19 random cases of this sort (4 slower ones, on the less symmetric faces above all, had not ended, and may do worse). It changed 1 of 18 barriers by over 0.03 eV (+0.12 eV), and 3 more had a value in only one of the searches. Rearranged structures are only met by chance, and it met one over 0.1 eV below the usual search's lowest in 4 of those cases. In one its lowest site was 0.1 eV (3%) lower.", "Thicker or wider slabs of this sort weren't tried with an adatom."], "meanings": "An adsorption energy is from the clean slab and the free atom, and is negative where the atom binds. A barrier for hopping is the highest saddle on the lowest route that was found from the adatom's lowest site to a copy of it, less that site's energy. A structure counts as rearranged, and not as a site, if an atom of the slab has left its place, or if the adatom lies over 2 Å below where it would touch the slab from above (by covalent radii). The capping O isn't counted in that height, so a site may lie between the caps or under them. At a site no such O has come off the slab. Hydrogen isn't counted in that height, and at a site the hydrogens may have turned, and one may have left its atom, by up to 4.2 Å.", "doubts": ["Some of these results are doubtful; see the notes after them."], "energies_eV": {"adsorption energy": {"r²SCAN+rVV10": -5.323, "rev-vdW-DF2": -5.695, "PBEsol": -6.482, "HSE06+D3(BJ)": -4.585}, "adsorption energy in the rearranged structure": {"r²SCAN+rVV10": -5.763}}, "not_found": ["r²SCAN+rVV10 has no barrier for hopping in the easiest direction, as its search ended with no route whose site and highest saddle it had both matched to converged ones."], "agreement_between_methods": ["The adsorption energy spans 1.897 eV among these 4 methods, or 34% of their mean size.", "They agree on the sign of each energy that more than one of them gives."], "sites_and_saddles_in_r²SCAN+rVV10": {"lowest site": {"nearest_neighbours_A": "1 Si at 2.33, 1 Si at 2.35, 1 Si at 2.42, 2 Si at 2.46, 1 Si at 2.47, 1 Si at 2.50", "height_over_the_clean_slab's_outermost_atom_A": -2.29, "most_displaced_atom_of_the_slab_but_any_H_that_keeps_its_bond": "O, by 1.90 Å, with its neighbours 1 Si at 1.68, 1 Si at 1.71 Å", "adatom's_Hirshfeld_moment_muB": 0.0, "highest_filled_and_lowest_empty_level_at_the_sampled_k_points_from_the_vacuum_eV": {"r²SCAN+rVV10": [-4.75, -3.97], "HSE06+D3(BJ)": [-5.0, -3.73]}, "atoms_around_the_adatom_A": "Ru 0.00 0.00 0.00; Si 0.20 -0.26 -2.31; Si -1.77 1.49 -0.42; Si 0.33 2.33 0.58; Si 2.44 0.13 0.20; Si -0.44 -2.41 0.25; Si 1.55 -1.69 -0.92; Si -2.39 -0.61 0.42; O -1.32 2.81 0.50; H 2.73 -0.03 1.66; H -0.29 -2.75 1.70; H 0.81 2.53 1.98; O -2.98 -0.81 1.97; H -2.50 -0.36 2.67; Si 1.39 1.19 -3.69; Si -1.27 -1.49 -3.69; Si 1.48 3.83 -0.87"}, "rearranged structure": {"energy_over_the_lowest_site_eV": -0.44, "place": "beneath the surface", "nearest_neighbours_A": "1 Si at 2.20, 1 Si at 2.33, 1 Si at 2.36, 1 Si at 2.38, 1 Si at 2.41", "height_over_the_clean_slab's_outermost_atom_A": -3.1, "most_displaced_atom_of_the_slab_but_any_H_that_keeps_its_bond": "O, by 1.83 Å, with its neighbours 1 Si at 1.65, 1 Si at 1.67 Å", "adatom's_Hirshfeld_moment_muB": 0.0, "highest_filled_and_lowest_empty_level_at_the_sampled_k_points_from_the_vacuum_eV": {"r²SCAN+rVV10": [-4.52, -3.72]}, "atoms_around_the_adatom_A": "Ru 0.00 0.00 0.00; Si -0.77 0.89 1.86; Si 1.68 -1.09 1.20; Si 0.43 2.31 -0.21; Si -0.90 -1.47 -1.64; Si -2.39 -0.05 0.24; Si 0.45 -2.71 -0.02; Si 1.97 1.19 -1.57; Si 0.55 -0.15 -2.92; O -2.39 0.94 1.71; Si 3.32 -0.07 -0.09; O 1.05 3.10 1.13; H -0.35 1.46 3.16; H 1.96 -1.39 2.62; Si -3.18 -2.09 1.12; Si -3.60 1.23 -1.36; Si -1.37 -3.70 1.10"}}, "clean_surface": {"band_edges_on_a_Γ_centred_2x2_mesh_from_the_vacuum_eV": {"r²SCAN+rVV10": [-4.86, -3.55], "HSE06+D3(BJ)": [-5.15, -3.41]}, "the_same_at_the_k_points_of_the_adatom's_runs,_which_can_miss_the_edges": {"r²SCAN+rVV10": [-4.92, -3.38], "HSE06+D3(BJ)": [-5.21, -3.23]}}, "free_atom": {"moment_muB": {"r²SCAN+rVV10": 4.0, "rev-vdW-DF2": 4.0, "PBEsol": 4.0, "HSE06+D3(BJ)": 4.0}}, "notes_on_the_results": {"doubts": ["The search in r²SCAN+rVV10 stopped at its limit of paths or time, with rival routes untraced, so a barrier may be too high.", "The search met a structure in which the atom has gone beneath the surface, or displaced or reacted with its atoms, and which is 0.44 eV lower in r²SCAN+rVV10. So any barriers are those of a metastable adatom, and the barrier to that structure, which wasn't calculated, may be lower.", "At the lowest site the atom lies within the top layers, with six or more of their atoms around it, so it is no ordinary adatom.", "At the lowest site one O–H bond has gone from 0.96 to 2.60 Å, with that H 3.31 Å from the adatom. So the adsorption energy includes a partial or whole reaction with the surface, and a hop may break and remake such bonds."]}, "run_times": ["r²SCAN+rVV10 relaxation of a clean slab (84 atoms): 84 s on 16 vCPUs (AMD EPYC).", "search for sites and paths on the learned potential PET-MAD-S v1.6.0 (85 atoms): 4,438 s on 8 vCPUs (AMD EPYC).", "r²SCAN+rVV10 single points that steer the search in the DFT code, 117 runs (85 atoms): 59 to 446 s each on 16 vCPUs (AMD EPYC, AMD EPYC 9755, AMD EPYC 9R45, Intel Xeon, Intel Xeon 6975P-C, Intel Xeon Platinum 8488C).", "search for sites and paths on the learned potential PET-MAD-S v1.6.0, corrected to the DFT points so far, 18 runs (85 atoms): 2,760 to 12,917 s each on 16 vCPUs (AMD EPYC, Intel Xeon).", "r²SCAN+rVV10 points that settle a minimum, and its search for lower states, in the DFT code, 22 runs (85 atoms): 208 to 2,121 s each on 16 vCPUs (AMD EPYC, AMD EPYC 9755, AMD EPYC 9R45, Intel Xeon, Intel Xeon 6975P-C).", "r²SCAN+rVV10 points that settle a saddle, and its search for lower states, in the DFT code, 28 runs (85 atoms): 169 to 906 s each on 16 vCPUs (AMD EPYC, AMD EPYC 9755, AMD EPYC 9R45, Intel Xeon, Intel Xeon 6975P-C).", "search for sites between the caps, on the learned potential PET-MAD-S v1.6.0 (85 atoms): 382 s on 16 vCPUs (AMD EPYC).", "search for sites between the caps, on the learned potential PET-OMat-S v1.0.0 (85 atoms): 177 s on 16 vCPUs (Intel Xeon).", "r²SCAN+rVV10 single point of a clean slab, with the search for lower states, in the DFT code (84 atoms): 50 s on 16 vCPUs (AMD EPYC).", "r²SCAN+rVV10 states of a free atom in the DFT code (1 atoms): 60 s on 8 vCPUs (AMD EPYC).", "r²SCAN+rVV10 single point of a clean slab, for its band edges, in the DFT code (84 atoms): 11 s on one H200.", "r²SCAN+rVV10 points that settle a minimum, and its search for lower states, in the DFT code, 2 runs (85 atoms): 112 to 156 s each on one H100.", "rev-vdW-DF2 relaxation of a clean slab, 2 runs (84 atoms): 27 to 84 s each on 16 vCPUs (AMD EPYC).", "rev-vdW-DF2 points that settle a minimum, and its search for lower states, in the DFT code, 2 runs (85 atoms): 52 to 105 s each on one H100.", "PBEsol relaxation of a clean slab, 2 runs (84 atoms): 25 to 59 s each on 16 vCPUs (AMD EPYC, Intel Xeon).", "PBEsol points that settle a minimum, and its search for lower states, in the DFT code, 2 runs (85 atoms): 41 to 80 s each on one H100.", "rev-vdW-DF2 single point of a clean slab, with the search for lower states, in the DFT code (84 atoms): 55 s on 16 vCPUs (AMD EPYC).", "rev-vdW-DF2 states of a free atom in the DFT code (1 atoms): 30 s on 8 vCPUs (AMD EPYC).", "PBEsol single point of a clean slab, with the search for lower states, in the DFT code (84 atoms): 62 s on 16 vCPUs (AMD EPYC).", "PBEsol states of a free atom in the DFT code (1 atoms): 14 s on 8 vCPUs (AMD EPYC).", "HSE06+D3(BJ) single point of a clean slab, with the search for lower states, in the DFT code (84 atoms): 31 s on one H100.", "HSE06+D3(BJ) states of a free atom in the DFT code (1 atoms): 48 s on 8 vCPUs (AMD EPYC).", "HSE06+D3(BJ) single point of a clean slab, for its band edges, in the DFT code (84 atoms): 13 s on one H100.", "HSE06+D3(BJ) single points, with the search for lower states, in the DFT code (85 atoms): 22 s on one H100."]}